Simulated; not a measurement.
{"material": "amorphous HfSiO₄ on Si", "family": "amorphous insulators on silicon, germanium and other cubic channels", "design": {"channel": "Si", "host": "Hf", "guest": "Si", "share": 0.5, "nitrogen": 0}, "what": "one periodic stack of amorphous HfSiO₄ and Si(001), with two interfaces", "formula": "Hf20O96Si108", "method": "A stack is periodic, with two abrupt interfaces on Si(001), and has no native oxide, interlayer, hydrogen or fixed charge. The insulator has just enough extra anions to take the electrons of the faces' cut bonds. The insulator was melted and quenched between the faces by the learned potential PET-MAD, with every mass set to 25 u, under restraints that keep the channel whole, its back bonds free of anions, the anions apart and the film unpolarised. Then r²SCAN relaxed it for up to about eight steps at one k-point, with the channel's inner planes held, and lined up the two sides by the potentials at their atoms. The insulator's edges are medians over 6 cells of the glass alone, which PET-MAD quenched and r²SCAN relaxed. They are from PBE0 with 1/ε∞ of exact exchange, in one snapshot of PET-MAD's zero-point and 300 K vibrations. The channel's edges are HSE06's at r²SCAN's lattice, with the valence edge raised as spin–orbit coupling raises r²SCAN's. The code is our DFT code, but for the channel's lattice and spin–orbit shift and the glass's ε∞, which are VASP's.", "check_against_measurements": {"summary": "This method failed its check, against internal photoemission from one group on 12 channels and photoemission from seven groups on silicon. Between channels, a change in the insulator's conduction edge over the channel's valence edge was 0.68 eV off (root mean square), where 0.5 was allowed and predicting no change gives 0.70. A change of insulator was 0.69 eV off for electrons, against 0.64, and 0.87 for holes, against 0.92. Without silica, both were about twice as far off as predicting no change. Against internal photoemission, the conduction edges of insulators other than silica lay 0.5 eV too low on silicon, on average, and 0.5 eV too high on germanium. Barriers for holes were 0.7 eV too high on average, and Al₂O₃'s and HfO₂'s on silicon 0.9 to 2.3 eV too high. Nine of the alloy channels weren't compared, SiGe among them. The channel's gap, which the barrier for electrons subtracts, is unchecked, as are the density, the permittivity and the bonds.", "properties": {}}, "caveats": ["The potential feels no long-range field, and it sets where the ions near the interface end up, and so the interface's dipole. Melting eight pairs again in r²SCAN moved their mean barriers by up to 0.7 eV, and the standard errors leave that out.", "A stack has a gap if r²SCAN gives it over 0.3 eV at its one k-point. The others are averaged in, and the mean is unsound if they are the majority.", "By our own rule, a cell is partly crystallised if its cations' strongest Bragg peak is over half a perfect crystal's. Glassy ones have 0.15 to 0.4 of it, and some lie between.", "The hybrid's gaps of these glasses can miss those of real films by about 2 eV either way. Silica's is 9.9 eV against a measured 8.9 (Afanas'ev and Stesmans, 2000)."], "against_photoemission": "This very pair wasn't compared. In the check's Si₀.₆Hf₀.₄O₂ on Si, the insulator's conduction edge over the channel's valence edge is 0.28 eV above one group's measured value, and the barrier for holes is 1.22 eV above one group's measured value. This design may miss by another amount.", "this_stack": {"electron_barrier_ev": 2.042, "hole_barrier_ev": 4.401, "r2scan_gap_at_one_k_point_ev": 1.21}, "mean_of_all_stacks": {"electron_barrier_ev": 2.075, "hole_barrier_ev": 4.368, "percent_with_a_gap": 100.0}, "partly_crystallised": false, "strongest_bragg_peak_of_the_cations": 0.225, "mean_atom_of_the_channel_faces": {"bonds_to_insulator_anions": 2.125, "bonds_to_insulator_cations": 0.062, "bonds_along_the_face": 0.0, "share_with_under_four_bonds": 0.0}, "largest_force_left_ev_angstrom": 0.125, "quench_ps": 13.8, "structure_from_learned_potential": {"lattice_angstrom": [[10.88, 0.0, 0.0], [0.0, 10.88, 0.0], [0.0, 0.0, 33.125]], "sites_fractional": [["Si", 0.0132, 0.0135, 0.4078], ["Si", 0.2289, 0.2172, 0.4067], ["Si", 0.0281, 0.5336, 0.4109], ["Si", 0.2555, 0.7337, 0.4163], ["Si", 0.4711, 0.9616, 0.4147], ["Si", 0.7483, 0.2399, 0.4069], ["Si", 0.5121, 0.5161, 0.4114], ["Si", 0.721, 0.7221, 0.4098], ["Si", 0.1236, 0.3751, 0.3713], ["Si", 0.3812, 0.1153, 0.3712], ["Si", 0.1255, 0.8605, 0.3731], ["Si", 0.3733, 0.6216, 0.3692], ["Si", 0.6167, 0.3696, 0.3707], ["Si", 0.8695, 0.1141, 0.3663], ["Si", 0.6158, 0.8671, 0.3703], ["Si", 0.8741, 0.6241, 0.3705], ["Si", 0.9965, 0.2502, 0.3289], ["Si", 0.2481, 0.9925, 0.3305], ["Si", 0.9983, 0.7491, 0.3292], ["Si", 0.2482, 0.4971, 0.3289], ["Si", 0.4966, 0.2461, 0.329], ["Si", 0.7416, 0.9914, 0.3281], ["Si", 0.4949, 0.7466, 0.3277], ["Si", 0.7482, 0.4949, 0.3298], ["Si", 0.125, 0.125, 0.2874], ["Si", 0.375, 0.375, 0.2874], ["Si", 0.125, 0.625, 0.2874], ["Si", 0.375, 0.875, 0.2874], ["Si", 0.625, 0.125, 0.2874], ["Si", 0.875, 0.375, 0.2874], ["Si", 0.625, 0.625, 0.2874], ["Si", 0.875, 0.875, 0.2874], ["Si", 0.0, 0.0, 0.2463], ["Si", 0.25, 0.25, 0.2463], ["Si", 0.0, 0.5, 0.2463], ["Si", 0.25, 0.75, 0.2463], ["Si", 0.5, 0.0, 0.2463], ["Si", 0.75, 0.25, 0.2463], ["Si", 0.5, 0.5, 0.2463], ["Si", 0.75, 0.75, 0.2463], ["Si", 0.125, 0.375, 0.2053], ["Si", 0.375, 0.125, 0.2053], ["Si", 0.125, 0.875, 0.2053], ["Si", 0.375, 0.625, 0.2053], ["Si", 0.625, 0.375, 0.2053], ["Si", 0.875, 0.125, 0.2053], ["Si", 0.625, 0.875, 0.2053], ["Si", 0.875, 0.625, 0.2053], ["Si", 0.0, 0.25, 0.1642], ["Si", 0.25, 0.0, 0.1642], ["Si", 0.0, 0.75, 0.1642], ["Si", 0.25, 0.5, 0.1642], ["Si", 0.5, 0.25, 0.1642], ["Si", 0.75, 0.0, 0.1642], ["Si", 0.5, 0.75, 0.1642], ["Si", 0.75, 0.5, 0.1642], ["Si", 0.125, 0.125, 0.1232], ["Si", 0.375, 0.375, 0.1232], ["Si", 0.125, 0.625, 0.1232], ["Si", 0.375, 0.875, 0.1232], ["Si", 0.625, 0.125, 0.1232], ["Si", 0.875, 0.375, 0.1232], ["Si", 0.625, 0.625, 0.1232], ["Si", 0.875, 0.875, 0.1232], ["Si", 1.0, 0.0026, 0.0801], ["Si", 0.2449, 0.2513, 0.0831], ["Si", 0.0002, 0.5051, 0.079], ["Si", 0.2464, 0.7467, 0.0821], ["Si", 0.5039, 0.0, 0.0824], ["Si", 0.75, 0.2488, 0.0815], ["Si", 0.5045, 0.4986, 0.0826], ["Si", 0.7506, 0.7497, 0.0812], ["Si", 0.1312, 0.3736, 0.0382], ["Si", 0.3628, 0.1165, 0.0449], ["Si", 0.1206, 0.8673, 0.0396], ["Si", 0.3777, 0.6213, 0.0431], ["Si", 0.6289, 0.3772, 0.0398], ["Si", 0.8762, 0.133, 0.0381], ["Si", 0.6316, 0.8819, 0.0396], ["Si", 0.8622, 0.6218, 0.0378], ["Si", 0.9844, 0.2767, 0.9961], ["Si", 0.2697, 0.9695, 0.0008], ["Si", 0.9661, 0.7727, 0.9984], ["Si", 0.2824, 0.4778, 0.9993], ["Si", 0.4761, 0.2553, 0.0084], ["Si", 0.772, 0.9919, 0.9959], ["Si", 0.4796, 0.7709, 0.0055], ["Si", 0.7592, 0.438, 0.9845], ["O", 0.9818, 0.2054, 0.8355], ["O", 0.3215, 0.6997, 0.4626], ["O", 0.1815, 0.286, 0.7783], ["O", 0.5351, 0.6938, 0.968], ["Si", 0.2366, 0.0651, 0.5483], ["Hf", 0.662, 0.1966, 0.922], ["Hf", 0.372, 0.3089, 0.7615], ["Si", 0.7329, 0.992, 0.5577], ["O", 0.5641, 0.2224, 0.6223], ["O", 0.1724, 0.1731, 0.5221], ["O", 0.0328, 0.2738, 0.4719], ["Si", 0.587, 0.5288, 0.7796], ["O", 0.9687, 0.4976, 0.4585], ["O", 0.4037, 0.6185, 0.6857], ["O", 0.7982, 0.9037, 0.7845], ["O", 0.1348, 0.6253, 0.4296], ["Si", 0.4539, 0.5449, 0.6451], ["Hf", 0.1551, 0.8772, 0.8587], ["O", 0.2885, 0.9548, 0.5198], ["O", 0.243, 0.7809, 0.8997], ["O", 0.1877, 0.0699, 0.855], ["O", 0.4813, 0.6409, 0.6081], ["O", 0.8584, 0.5734, 0.7004], ["O", 0.7449, 0.7799, 0.936], ["O", 0.984, 0.8576, 0.7331], ["Si", 0.1236, 0.0642, 0.6291], ["O", 0.0202, 0.2135, 0.953], ["O", 0.3847, 0.3641, 0.9789], ["O", 0.1443, 0.0145, 0.583], ["O", 0.0454, 0.5723, 0.7901], ["Hf", 0.1295, 0.1169, 0.9182], ["O", 0.2701, 0.249, 0.453], ["O", 0.0321, 0.9423, 0.8088], ["O", 0.9231, 0.3811, 0.7481], ["O", 0.4972, 0.6342, 0.7598], ["O", 0.9436, 0.0871, 0.7572], ["O", 0.2237, 0.6382, 0.5307], ["O", 0.1224, 0.1142, 0.4123], ["O", 0.5081, 0.2936, 0.9014], ["O", 0.0014, 0.7602, 0.4974], ["O", 0.524, 0.3989, 0.7703], ["O", 0.0295, 0.962, 0.9033], ["Hf", 0.871, 0.8731, 0.4887], ["O", 0.5965, 0.2425, 0.5218], ["O", 0.0885, 0.5192, 0.8829], ["O", 0.5785, 0.4701, 0.6554], ["O", 0.8735, 0.6694, 0.6197], ["Si", 0.6502, 0.6684, 0.9388], ["O", 0.4883, 0.1792, 0.964], ["O", 0.4753, 0.713, 0.527], ["O", 0.772, 0.2172, 0.8767], ["O", 0.6717, 0.5985, 0.5589], ["O", 0.5842, 0.9991, 0.5586], ["Si", 0.7173, 0.2059, 0.4973], ["O", 0.8878, 0.8977, 0.9842], ["O", 0.6104, 0.0213, 0.8191], ["O", 0.7309, 0.3522, 0.7115], ["Hf", 0.9021, 0.7316, 0.673], ["O", 0.8545, 0.3392, 0.4213], ["O", 0.2337, 0.5473, 0.9598], ["O", 0.2175, 0.0277, 0.9594], ["O", 0.1741, 0.2027, 0.6328], ["O", 0.4585, 0.9291, 0.7655], ["Si", 0.8124, 0.4683, 0.7305], ["O", 0.4581, 0.488, 0.5458], ["O", 0.8074, 0.6654, 0.8624], ["O", 0.98, 0.0625, 0.6398], ["Si", 0.1726, 0.279, 0.4887], ["Hf", 0.8245, 0.5409, 0.5833], ["Hf", 0.1038, 0.1229, 0.8039], ["O", 0.7925, 0.8656, 0.5436], ["Hf", 0.5197, 0.1648, 0.5696], ["O", 0.3587, 0.2715, 0.7053], ["O", 0.9527, 0.9891, 0.4515], ["O", 0.8225, 0.8988, 0.6654], ["Hf", 0.2471, 0.3353, 0.6638], ["O", 0.7926, 0.9324, 0.8639], ["O", 0.7786, 0.0817, 0.5184], ["Si", 0.8362, 0.0344, 0.6462], ["O", 0.6214, 0.616, 0.4226], ["O", 0.7765, 0.0453, 0.6009], ["O", 0.906, 0.4043, 0.9875], ["O", 0.7196, 0.0488, 0.9539], ["O", 0.8129, 0.3241, 0.4993], ["O", 0.7814, 0.1477, 0.6744], ["O", 0.2171, 0.9764, 0.7551], ["O", 0.2827, 0.8365, 0.8169], ["Si", 0.8446, 0.2712, 0.8381], ["Hf", 0.0696, 0.5977, 0.5066], ["O", 0.1893, 0.9767, 0.6627], ["O", 0.3475, 0.8752, 0.4248], ["Si", 0.9356, 0.9398, 0.7708], ["Hf", 0.6837, 0.3211, 0.651], ["Si", 0.5311, 0.055, 0.7789], ["O", 0.021, 0.7459, 0.8688], ["O", 0.4252, 0.1559, 0.7875], ["Hf", 0.8868, 0.8345, 0.9026], ["O", 0.7979, 0.3848, 0.6121], ["Hf", 0.1532, 0.8633, 0.7059], ["Hf", 0.0998, 0.4402, 0.7533], ["O", 0.7677, 0.7837, 0.4514], ["O", 0.2979, 0.7621, 0.7389], ["Si", 0.4029, 0.2728, 0.9339], ["O", 0.4445, 0.4751, 0.4524], ["O", 0.7136, 0.3156, 0.9596], ["O", 0.3447, 0.4513, 0.6326], ["O", 0.3767, 0.8696, 0.9891], ["Si", 0.3206, 0.8814, 0.7731], ["O", 0.3477, 0.135, 0.5705], ["O", 0.6043, 0.5477, 0.8272], ["O", 0.5872, 0.6462, 0.8953], ["Si", 0.7086, 0.911, 0.8248], ["Hf", 0.3517, 0.5399, 0.5013], ["Si", 0.5254, 0.613, 0.5618], ["O", 0.2699, 0.2422, 0.9184], ["Hf", 0.1439, 0.6463, 0.9201], ["Si", 0.914, 0.3568, 0.4654], ["O", 0.2006, 0.4217, 0.5009], ["Hf", 0.9639, 0.568, 0.8434], ["O", 0.0811, 0.7328, 0.6739], ["O", 0.7257, 0.5378, 0.7625], ["O", 0.6964, 0.1783, 0.4492], ["Si", 0.6591, 0.6595, 0.8532], ["O", 0.7704, 0.2396, 0.7971], ["O", 0.8691, 0.4161, 0.8419], ["O", 0.122, 0.4201, 0.6948], ["Hf", 0.7838, 0.1888, 0.7409], ["O", 0.9581, 0.5235, 0.5446], ["O", 0.0062, 0.7254, 0.9522], ["O", 0.5185, 0.9605, 0.4623], ["O", 0.7246, 0.5478, 0.9537], ["O", 0.6303, 0.785, 0.8284], ["O", 0.2912, 0.5068, 0.7499], ["Hf", 0.4014, 0.8469, 0.4913], ["O", 0.6275, 0.1006, 0.7445], ["Si", 0.3731, 0.6238, 0.7333]]}, "structure_after_r2scan": {"lattice_angstrom": [[10.88, 0.0, 0.0], [0.0, 10.88, 0.0], [0.0, 0.0, 33.125]], "sites_fractional": [["Si", 0.0149, 0.0193, 0.4066], ["Si", 0.2297, 0.221, 0.4068], ["Si", 0.0293, 0.5352, 0.4101], ["Si", 0.2563, 0.7342, 0.4142], ["Si", 0.4701, 0.9659, 0.4129], ["Si", 0.755, 0.2425, 0.4074], ["Si", 0.5158, 0.5195, 0.4113], ["Si", 0.7238, 0.725, 0.4108], ["Si", 0.1244, 0.377, 0.3713], ["Si", 0.3803, 0.1195, 0.3706], ["Si", 0.1252, 0.8636, 0.3733], ["Si", 0.3767, 0.6218, 0.3689], ["Si", 0.6203, 0.3708, 0.3719], ["Si", 0.8704, 0.1162, 0.3656], ["Si", 0.6183, 0.8689, 0.371], ["Si", 0.8744, 0.6265, 0.3707], ["Si", 0.9977, 0.252, 0.3284], ["Si", 0.248, 0.9939, 0.33], ["Si", 0.9991, 0.7504, 0.329], ["Si", 0.2497, 0.4981, 0.3286], ["Si", 0.4994, 0.2484, 0.329], ["Si", 0.7425, 0.9923, 0.3278], ["Si", 0.4971, 0.7483, 0.3276], ["Si", 0.7495, 0.4959, 0.3299], ["Si", 0.125, 0.125, 0.2874], ["Si", 0.375, 0.375, 0.2874], ["Si", 0.125, 0.625, 0.2874], ["Si", 0.375, 0.875, 0.2874], ["Si", 0.625, 0.125, 0.2874], ["Si", 0.875, 0.375, 0.2874], ["Si", 0.625, 0.625, 0.2874], ["Si", 0.875, 0.875, 0.2874], ["Si", 0.0, 0.0, 0.2463], ["Si", 0.25, 0.25, 0.2463], ["Si", 0.0, 0.5, 0.2463], ["Si", 0.25, 0.75, 0.2463], ["Si", 0.5, 0.0, 0.2463], ["Si", 0.75, 0.25, 0.2463], ["Si", 0.5, 0.5, 0.2463], ["Si", 0.75, 0.75, 0.2463], ["Si", 0.125, 0.375, 0.2053], ["Si", 0.375, 0.125, 0.2053], ["Si", 0.125, 0.875, 0.2053], ["Si", 0.375, 0.625, 0.2053], ["Si", 0.625, 0.375, 0.2053], ["Si", 0.875, 0.125, 0.2053], ["Si", 0.625, 0.875, 0.2053], ["Si", 0.875, 0.625, 0.2053], ["Si", 0.0, 0.25, 0.1642], ["Si", 0.25, 0.0, 0.1642], ["Si", 0.0, 0.75, 0.1642], ["Si", 0.25, 0.5, 0.1642], ["Si", 0.5, 0.25, 0.1642], ["Si", 0.75, 0.0, 0.1642], ["Si", 0.5, 0.75, 0.1642], ["Si", 0.75, 0.5, 0.1642], ["Si", 0.125, 0.125, 0.1232], ["Si", 0.375, 0.375, 0.1232], ["Si", 0.125, 0.625, 0.1232], ["Si", 0.375, 0.875, 0.1232], ["Si", 0.625, 0.125, 0.1232], ["Si", 0.875, 0.375, 0.1232], ["Si", 0.625, 0.625, 0.1232], ["Si", 0.875, 0.875, 0.1232], ["Si", 0.9999, 0.0039, 0.0803], ["Si", 0.2459, 0.2519, 0.0834], ["Si", 0.9994, 0.5072, 0.079], ["Si", 0.2463, 0.748, 0.0821], ["Si", 0.5046, 0.0005, 0.0826], ["Si", 0.7495, 0.2502, 0.0817], ["Si", 0.5041, 0.4989, 0.0828], ["Si", 0.7511, 0.7504, 0.0808], ["Si", 0.1342, 0.3781, 0.0391], ["Si", 0.3657, 0.1195, 0.0452], ["Si", 0.1227, 0.8715, 0.0393], ["Si", 0.3808, 0.6258, 0.0434], ["Si", 0.6314, 0.3806, 0.04], ["Si", 0.8789, 0.1377, 0.0384], ["Si", 0.6349, 0.8861, 0.0394], ["Si", 0.8619, 0.6229, 0.0356], ["Si", 0.9886, 0.283, 0.9972], ["Si", 0.2742, 0.9739, 0.0017], ["Si", 0.9689, 0.7791, 0.9984], ["Si", 0.2826, 0.4856, 0.9999], ["Si", 0.4789, 0.2606, 0.0095], ["Si", 0.7754, 0.9988, 0.9958], ["Si", 0.4835, 0.775, 0.0058], ["Si", 0.7683, 0.4551, 0.9881], ["O", 0.9877, 0.2208, 0.8345], ["O", 0.3155, 0.7049, 0.4621], ["O", 0.1911, 0.3052, 0.7782], ["O", 0.5392, 0.7005, 0.9678], ["Si", 0.2455, 0.0746, 0.5496], ["Hf", 0.6715, 0.2138, 0.924], ["Hf", 0.3786, 0.3283, 0.7597], ["Si", 0.7723, 0.0106, 0.5606], ["O", 0.585, 0.2382, 0.622], ["O", 0.1985, 0.1975, 0.5268], ["O", 0.0393, 0.28, 0.4771], ["Si", 0.5925, 0.55, 0.7774], ["O", 0.9737, 0.5019, 0.4583], ["O", 0.4071, 0.6365, 0.6838], ["O", 0.8101, 0.9143, 0.7847], ["O", 0.1359, 0.628, 0.4285], ["Si", 0.4589, 0.5659, 0.6429], ["Hf", 0.1602, 0.8896, 0.8583], ["O", 0.2791, 0.965, 0.5184], ["O", 0.2483, 0.7886, 0.8977], ["O", 0.1948, 0.0838, 0.855], ["O", 0.4854, 0.6655, 0.6071], ["O", 0.876, 0.5986, 0.7029], ["O", 0.7495, 0.7863, 0.9352], ["O", 0.9957, 0.878, 0.7318], ["Si", 0.1454, 0.0782, 0.6309], ["O", 0.028, 0.2185, 0.9544], ["O", 0.3875, 0.3723, 0.9804], ["O", 0.1461, 0.0333, 0.584], ["O", 0.0501, 0.589, 0.7897], ["Hf", 0.1396, 0.1273, 0.9196], ["O", 0.2737, 0.2543, 0.453], ["O", 0.0416, 0.9586, 0.8078], ["O", 0.9312, 0.3982, 0.7478], ["O", 0.5057, 0.6565, 0.7568], ["O", 0.9513, 0.1045, 0.7568], ["O", 0.2317, 0.6475, 0.5317], ["O", 0.1237, 0.1187, 0.4145], ["O", 0.5184, 0.3138, 0.9037], ["O", 0.0202, 0.7743, 0.4919], ["O", 0.5295, 0.421, 0.7667], ["O", 0.0389, 0.9743, 0.9032], ["Hf", 0.8817, 0.8783, 0.4873], ["O", 0.6025, 0.2426, 0.5233], ["O", 0.0922, 0.5329, 0.8816], ["O", 0.5833, 0.4903, 0.6532], ["O", 0.8822, 0.6927, 0.6221], ["Si", 0.6544, 0.6747, 0.9386], ["O", 0.4947, 0.1886, 0.9643], ["O", 0.4775, 0.7342, 0.5255], ["O", 0.7795, 0.2336, 0.8772], ["O", 0.68, 0.6347, 0.5595], ["O", 0.6247, 0.0088, 0.5675], ["Si", 0.7251, 0.2157, 0.498], ["O", 0.8912, 0.9044, 0.9825], ["O", 0.6234, 0.0384, 0.8168], ["O", 0.7418, 0.3771, 0.7097], ["Hf", 0.9143, 0.7577, 0.6746], ["O", 0.8672, 0.3351, 0.422], ["O", 0.2353, 0.5533, 0.9596], ["O", 0.2258, 0.0334, 0.9597], ["O", 0.1784, 0.222, 0.6332], ["O", 0.4675, 0.9501, 0.7639], ["Si", 0.8234, 0.4901, 0.7303], ["O", 0.4746, 0.5095, 0.5458], ["O", 0.8095, 0.6764, 0.8606], ["O", 0.013, 0.0533, 0.6527], ["Si", 0.1828, 0.2908, 0.4898], ["Hf", 0.834, 0.5739, 0.5822], ["Hf", 0.1134, 0.1394, 0.8045], ["O", 0.8309, 0.8843, 0.5457], ["Hf", 0.5365, 0.1632, 0.5721], ["O", 0.3629, 0.2966, 0.7032], ["O", 0.95, 0.9987, 0.4501], ["O", 0.8244, 0.9203, 0.667], ["Hf", 0.2508, 0.3597, 0.6621], ["O", 0.8013, 0.9457, 0.8642], ["O", 0.7971, 0.0996, 0.5199], ["Si", 0.8622, 0.0531, 0.6491], ["O", 0.6233, 0.62, 0.4238], ["O", 0.8309, 0.0705, 0.6012], ["O", 0.9153, 0.4114, 0.9873], ["O", 0.7259, 0.0588, 0.9537], ["O", 0.8151, 0.3377, 0.4992], ["O", 0.808, 0.173, 0.6739], ["O", 0.2266, 0.0011, 0.754], ["O", 0.2895, 0.8573, 0.8152], ["Si", 0.8502, 0.2862, 0.8382], ["Hf", 0.0827, 0.6114, 0.5036], ["O", 0.2337, 0.9969, 0.6604], ["O", 0.3471, 0.8769, 0.4233], ["Si", 0.945, 0.9567, 0.77], ["Hf", 0.6972, 0.3478, 0.6494], ["Si", 0.5458, 0.0738, 0.7765], ["O", 0.0233, 0.7614, 0.8686], ["O", 0.4419, 0.1779, 0.7843], ["Hf", 0.8933, 0.85, 0.9047], ["O", 0.8088, 0.4178, 0.6111], ["Hf", 0.1667, 0.8932, 0.7029], ["Hf", 0.1089, 0.4592, 0.7533], ["O", 0.7719, 0.7847, 0.4529], ["O", 0.3058, 0.7854, 0.7368], ["Si", 0.4113, 0.2858, 0.9349], ["O", 0.448, 0.4824, 0.453], ["O", 0.7245, 0.326, 0.9626], ["O", 0.3501, 0.4719, 0.6301], ["O", 0.3792, 0.8724, 0.9894], ["Si", 0.3289, 0.9038, 0.7718], ["O", 0.3671, 0.1164, 0.5738], ["O", 0.6026, 0.5678, 0.8252], ["O", 0.5911, 0.6571, 0.8947], ["Si", 0.7186, 0.9262, 0.8246], ["Hf", 0.3613, 0.5514, 0.5018], ["Si", 0.5328, 0.6396, 0.5607], ["O", 0.2802, 0.2511, 0.9185], ["Hf", 0.1491, 0.6558, 0.9197], ["Si", 0.9218, 0.3614, 0.4662], ["O", 0.2106, 0.4346, 0.4998], ["Hf", 0.9672, 0.5844, 0.8428], ["O", 0.093, 0.7645, 0.6713], ["O", 0.7336, 0.5569, 0.7622], ["O", 0.7022, 0.1841, 0.4504], ["Si", 0.6612, 0.6752, 0.8526], ["O", 0.7779, 0.2561, 0.7965], ["O", 0.8756, 0.4312, 0.8409], ["O", 0.129, 0.4431, 0.6945], ["Hf", 0.7977, 0.212, 0.74], ["O", 0.9644, 0.5541, 0.543], ["O", 0.0114, 0.7344, 0.9517], ["O", 0.5107, 0.9708, 0.4614], ["O", 0.7258, 0.5526, 0.9531], ["O", 0.6352, 0.8036, 0.8288], ["O", 0.2969, 0.5313, 0.7496], ["Hf", 0.3914, 0.8572, 0.4887], ["O", 0.6436, 0.1178, 0.7421], ["Si", 0.379, 0.6459, 0.7315]]}, "definitions": "The barrier for holes is the channel's valence edge less the insulator's, and that for electrons is the insulator's conduction edge less the channel's. By our own rule, the glass's valence edge passes over one filled level for every 20 anions, which in oxides usually puts it 0.2 to 0.7 eV under the highest, and with nitrogen can put it further. Its conduction edge passes over up to as many empty levels that are spread over fewer than ten atoms.", "run_times": ["r²SCAN and HSE06 on the channel's crystal in our DFT code (8 atoms): 26 s on 16 vCPUs (Intel Xeon).", "melt, quench and vibrations of the glass with PET-MAD, 6 runs (108 atoms): 848 to 2,033 s each on 4 vCPUs (AMD EPYC, Intel Xeon).", "r²SCAN relaxation of the glass in our DFT code, 6 runs (108 atoms): 125 to 521 s each on 16 vCPUs (AMD EPYC, Intel Xeon).", "levels of the glass in our DFT code, once with HSE06 and twice with dielectric-dependent PBE0, 6 runs (108 atoms): 339 to 556 s each on 16 vCPUs (AMD EPYC).", "melt and quench of the insulator on the channel with PET-MAD, 10 runs (224 atoms): 469 to 1,367 s each on 16 vCPUs (AMD EPYC, Intel Xeon).", "r²SCAN relaxation of the stack in our DFT code, 10 runs (224 atoms): 156 to 368 s each on 16 vCPUs (AMD EPYC, Intel Xeon)."]}